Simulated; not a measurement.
{"material": "amorphous SiO₂/largely crystalline HfO₂ with an oxide layer of 75% U and 25% Be", "family": "dipole layers between amorphous silica and largely crystalline hafnia", "design": {"dopant": "Be", "codopant": "U", "share": 75}, "added_cations_1e14_per_cm2": {"Be": 1.81, "U": 5.44}, "method": "Learned potentials made this structure. NEP89 quenched the two films, and PET-MAD relaxed them, and then, with every mass set to 25 u, melted the middle of the stack at 5000 K, held it at 3200 K for 4.5 ps, cooled it to 1400 K in 9 ps and then to 100 K, and relaxed it. r²SCAN at 500 eV (PAW, Γ point, dipole correction) then relaxed it for up to 12 steps, towards 0.12 eV/Å. Atoms tagged 0 stayed where the potentials put them, and those tagged 2 moved as one body. The undoped stacks' and crystalline oxides' values were calculated beforehand in the DFT code, with the same PAW files. A threshold shift is the vacuum step of a blank, which is the same stack with a layer of HfO₂, less this stack's.", "check_against_measurements": "This method missed its check: for six elements, differences between mean shifts were 0.32 V off, where 0.25 was allowed and predicting no change gives 0.44. That supports a large change's direction, and not its size. The other quantities are unchecked. No measured shift was compared for Be. No measured shift was compared for U.", "limits": "There is no silicon channel, gate metal or fixed charge, and the layer was put at the interface by hand. The potentials have no explicit long-range electrostatics. PET-MAD's energies favour large dipoles more than r²SCAN's do, so it probably exaggerates differences between layers. The slab's free faces can set its gap. The melt's height is fixed by an assumed volume for each oxide, which the added thickness mostly repeats.", "note": "This is one small glass. Its step scatters from glass to glass by 0.6 to 1.2 V, depending on the layer, so only the mean of many is a prediction. A state's shares are as the DFT code divides it among the atoms, and another division would give other shares.", "zero_of_the_shifts": "The blank only adds HfO₂ to HfO₂, which should shift nothing, yet its vacuum step lies 0.26 ± 0.05 V from that of the stack with no layer, for an unknown cause. So the zero of these shifts is unsure by about that much, and those from the blank were mostly more negative than the measured ones. This layer's mean shift is negative from the blank and positive from the stack with no layer, so the calculation doesn't show which way it moves a threshold.", "threshold_shift_of_all_cells_V": {"mean": -0.044, "standard_error": 0.062, "cells": 123, "mean_from_the_stack_with_no_layer": 0.228}, "r2SCAN": {"vacuum_step_hafnia_less_silica_eV": -1.161, "slab_gap_eV": 1.503, "highest_filled_state_shares": {"O": 0.94, "Si": 0.0, "Hf": 0.05, "Be": 0.0, "U": 0.01}, "lowest_empty_state_shares": {"O": 0.1, "Si": 0.0, "Hf": 0.0, "Be": 0.0, "U": 0.9}, "threshold_shift_V": -0.514, "largest_force_left_eV_per_angstrom": 0.094, "dopants": {"Be": {"effective_coordination_number": 2.85, "oxygen_bond_angstrom": 1.547, "share_of_its_oxygens_on_Si": 0.67, "share_of_its_oxygens_on_Hf": 0.17}, "U": {"effective_coordination_number": 4.58, "oxygen_bond_angstrom": 2.024, "share_of_its_oxygens_on_Si": 0.23, "share_of_its_oxygens_on_Hf": 0.5}}, "Si_O_Si_bridges": 43, "oxygens_on_one_Si": 10, "O_O_bonds": 0}, "structure_from_the_learned_potentials": {"cell_angstrom": [10.5, 10.5, 30.0], "elements": "O O O Si O O O Si Si Si O O O O Si O O O O O O O O O O Si Si O O O Si Si O Si O O Si O O O Si Si Si O Si O O Si O O O O O O O O Si O Si O O Si Si O Si O Si Si O Si O O O Hf O O Hf O O Hf O O O Hf O O Hf Hf Hf O O Hf Hf O O O Hf Hf O O O O O O O Hf O Hf Hf Hf O O O O O O O Hf O O Hf O O Hf O Hf O O O Hf Hf O Hf O O O O O O O O Hf Hf O O Be U O O O O O Be O O U O O U O O O O U U O O O O U O O", "tags": "1001110110101101100000101001101011100010000010100111001000101100001101112212211111121222211122112122221221111212122211112211211111112121122221211111111111111111111111111111", "positions_angstrom": [[7.814, 5.071, 15.132], [8.244, 7.063, 5.151], [1.873, 1.411, 6.97], [10.003, 2.757, 13.924], [0.902, 6.756, 12.126], [2.392, 6.091, 10.085], [1.326, 9.439, 7.24], [4.954, 6.609, 12.83], [10.003, 2.844, 9.545], [7.905, 9.722, 8.447], [8.128, 1.539, 20.208], [9.821, 8.393, 6.43], [5.924, 6.317, 11.572], [0.132, 1.953, 15.314], [4.308, 3.884, 6.36], [2.766, 1.42, 11.445], [6.093, 2.928, 9.635], [9.495, 9.501, 8.776], [7.973, 9.884, 5.236], [5.726, 4.216, 5.636], [7.394, 2.097, 5.504], [3.8, 10.243, 7.465], [7.137, 7.831, 14.736], [7.485, 3.846, 7.553], [3.661, 3.684, 10.495], [7.238, 3.66, 5.94], [0.405, 1.994, 6.72], [0.97, 2.767, 10.187], [7.213, 4.018, 11.651], [1.698, 5.361, 7.706], [6.341, 10.25, 11.156], [2.68, 9.256, 8.087], [1.92, 4.228, 12.055], [3.122, 10.363, 11.07], [8.702, 2.215, 10.3], [7.784, 0.582, 7.566], [1.443, 4.853, 6.176], [3.001, 4.612, 5.665], [5.394, 5.708, 14.083], [8.394, 4.509, 5.161], [8.338, 4.94, 8.411], [3.43, 1.327, 7.36], [1.965, 6.646, 8.646], [0.536, 7.417, 8.703], [7.335, 5.609, 11.119], [4.382, 4.26, 7.964], [9.557, 4.378, 9.326], [0.031, 8.687, 7.832], [7.431, 8.528, 7.408], [2.504, 9.783, 9.65], [4.732, 10.145, 11.038], [6.988, 9.198, 12.215], [0.649, 3.451, 6.083], [0.347, 5.81, 5.373], [6.989, 9.832, 9.734], [4.195, 2.248, 6.273], [9.213, 5.822, 5.688], [9.158, 5.789, 7.315], [7.198, 2.605, 10.797], [9.852, 1.128, 5.84], [3.368, 6.441, 12.496], [2.304, 2.943, 11.092], [8.248, 0.815, 6.012], [3.086, 7.684, 8.027], [8.273, 8.459, 5.993], [10.147, 2.132, 8.115], [2.115, 5.794, 11.65], [4.564, 3.255, 9.24], [3.798, 1.894, 8.832], [6.431, 8.895, 13.718], [2.521, 9.43, 12.272], [7.35, 5.659, 9.477], [9.186, 0.985, 22.573], [5.262, 9.822, 23.274], [3.064, 10.385, 18.389], [3.988, 2.679, 24.471], [5.461, 6.142, 22.961], [10.41, 10.347, 20.576], [9.636, 7.844, 22.072], [3.3, 7.511, 20.539], [3.428, 5.183, 19.604], [5.509, 4.743, 16.34], [1.666, 6.329, 21.102], [2.882, 7.705, 24.218], [6.597, 6.81, 17.996], [1.094, 4.355, 22.778], [5.355, 2.609, 22.931], [7.816, 0.942, 24.109], [0.424, 6.351, 22.761], [9.464, 2.593, 18.413], [8.61, 7.076, 19.555], [6.409, 0.568, 20.403], [2.642, 4.358, 24.08], [3.442, 9.66, 24.666], [8.944, 3.762, 22.261], [7.237, 7.025, 21.896], [0.023, 2.553, 23.038], [1.78, 0.473, 19.95], [6.061, 8.091, 23.763], [6.91, 5.93, 24.458], [3.848, 4.262, 22.435], [6.376, 4.328, 22.554], [5.182, 6.308, 20.864], [8.776, 9.463, 24.071], [1.187, 8.3, 23.308], [1.644, 4.223, 20.373], [3.84, 6.582, 16.897], [3.534, 8.591, 17.46], [5.343, 4.304, 20.2], [8.037, 7.564, 23.632], [1.963, 7.519, 18.653], [9.184, 2.612, 24.59], [10.34, 4.351, 13.823], [1.511, 2.688, 24.643], [1.612, 6.114, 24.522], [1.166, 0.696, 23.102], [1.643, 6.658, 14.958], [6.638, 7.794, 20.053], [6.892, 2.303, 16.118], [5.417, 2.42, 20.851], [10.273, 9.792, 22.509], [3.915, 7.732, 22.559], [2.706, 2.898, 16.81], [0.615, 2.668, 17.219], [6.199, 10.499, 24.849], [3.36, 4.749, 17.618], [5.76, 9.328, 21.27], [0.489, 2.595, 20.929], [2.454, 9.289, 20.782], [3.904, 1.72, 18.012], [9.247, 0.382, 18.869], [8.628, 6.263, 11.737], [7.948, 4.256, 23.956], [8.255, 0.09, 17.043], [6.479, 0.881, 22.544], [10.259, 5.069, 20.092], [4.792, 3.54, 18.382], [6.709, 2.695, 24.439], [9.34, 5.988, 23.968], [3.865, 0.883, 22.595], [4.067, 5.97, 24.48], [8.889, 3.496, 20.172], [2.741, 1.078, 24.242], [6.391, 10.331, 14.412], [6.697, 1.283, 11.567], [9.868, 6.709, 12.416], [6.625, 3.656, 14.497], [7.599, 9.595, 19.534], [5.42, 8.773, 16.639], [2.841, 8.932, 15.566], [0.29, 1.741, 12.954], [8.396, 2.642, 13.85], [0.564, 0.815, 14.154], [7.23, 4.43, 19.741], [10.154, 8.969, 18.481], [10.003, 5.83, 15.281], [5.71, 0.885, 18.531], [1.439, 4.355, 18.338], [6.411, 0.354, 16.459], [4.971, 8.152, 13.402], [5.291, 2.7, 13.787], [4.64, 8.146, 19.162], [0.69, 9.802, 14.242], [6.012, 6.639, 16.17], [1.906, 8.277, 13.903], [4.567, 0.88, 16.222], [9.798, 7.225, 13.919], [10.192, 4.313, 16.421], [9.844, 6.861, 16.953], [10.431, 7.184, 19.093], [2.755, 2.25, 19.708], [0.7, 0.87, 18.225]]}, "structure_after_r2SCAN": {"cell_angstrom": [10.5, 10.5, 30.0], "elements": "O O O Si O O O Si Si Si O O O O Si O O O O O O O O O O Si Si O O O Si Si O Si O O Si O O O Si Si Si O Si O O Si O O O O O O O O Si O Si O O Si Si O Si O Si Si O Si O O O Hf O O Hf O O Hf O O O Hf O O Hf Hf Hf O O Hf Hf O O O Hf Hf O O O O O O O Hf O Hf Hf Hf O O O O O O O Hf O O Hf O O Hf O Hf O O O Hf Hf O Hf O O O O O O O O Hf Hf O O Be U O O O O O Be O O U O O U O O O O U U O O O O U O O", "tags": "1001110110101101100000101001101011100010000010100111001000101100001101112212211111121222211122112122221221111212122211112211211111112121122221211111111111111111111111111111", "positions_angstrom": [[7.578, 5.133, 15.384], [8.244, 7.063, 5.151], [1.873, 1.411, 6.97], [9.838, 2.859, 13.903], [0.8, 6.705, 12.063], [2.376, 6.074, 10.084], [1.326, 9.439, 7.24], [4.866, 6.624, 12.775], [9.987, 2.836, 9.543], [7.905, 9.722, 8.447], [7.994, 1.547, 20.162], [9.821, 8.393, 6.43], [5.817, 6.304, 11.508], [0.036, 2.052, 15.248], [4.308, 3.884, 6.36], [2.705, 1.39, 11.474], [6.082, 2.931, 9.62], [9.495, 9.501, 8.776], [7.973, 9.884, 5.236], [5.726, 4.216, 5.636], [7.394, 2.097, 5.504], [3.8, 10.243, 7.465], [7.058, 7.813, 14.734], [7.485, 3.846, 7.553], [3.648, 3.66, 10.507], [7.238, 3.66, 5.94], [0.405, 1.994, 6.72], [0.959, 2.762, 10.177], [7.17, 4.026, 11.638], [1.698, 5.361, 7.706], [6.309, 10.256, 11.15], [2.68, 9.256, 8.087], [1.885, 4.206, 12.058], [3.078, 10.33, 11.093], [8.679, 2.219, 10.299], [7.784, 0.582, 7.566], [1.443, 4.853, 6.176], [3.001, 4.612, 5.665], [5.32, 5.708, 14.024], [8.394, 4.509, 5.161], [8.338, 4.94, 8.411], [3.43, 1.327, 7.36], [1.965, 6.646, 8.646], [0.536, 7.417, 8.703], [7.258, 5.612, 11.109], [4.382, 4.26, 7.964], [9.549, 4.375, 9.334], [0.031, 8.687, 7.832], [7.431, 8.528, 7.408], [2.49, 9.777, 9.655], [4.696, 10.134, 11.07], [6.967, 9.215, 12.218], [0.649, 3.451, 6.083], [0.347, 5.81, 5.373], [6.972, 9.839, 9.732], [4.195, 2.248, 6.273], [9.213, 5.822, 5.688], [9.158, 5.789, 7.315], [7.173, 2.609, 10.79], [9.852, 1.128, 5.84], [3.276, 6.44, 12.503], [2.283, 2.923, 11.09], [8.248, 0.815, 6.012], [3.086, 7.684, 8.027], [8.273, 8.459, 5.993], [10.147, 2.132, 8.115], [2.052, 5.772, 11.636], [4.552, 3.255, 9.239], [3.798, 1.894, 8.832], [6.383, 8.886, 13.699], [2.456, 9.359, 12.265], [7.347, 5.671, 9.471], [9.044, 0.96, 22.529], [5.121, 9.797, 23.23], [2.868, 10.37, 18.384], [3.847, 2.654, 24.427], [5.32, 6.117, 22.917], [10.249, 10.332, 20.53], [9.535, 7.817, 21.945], [3.157, 7.497, 20.514], [3.312, 5.17, 19.533], [5.159, 4.714, 16.264], [1.557, 6.287, 21.076], [2.74, 7.68, 24.174], [6.357, 6.709, 17.961], [0.952, 4.33, 22.734], [5.214, 2.584, 22.887], [7.674, 0.917, 24.065], [0.283, 6.326, 22.717], [9.305, 2.624, 18.345], [8.424, 7.076, 19.433], [6.281, 0.556, 20.381], [2.5, 4.333, 24.036], [3.301, 9.634, 24.622], [8.81, 3.745, 22.207], [7.118, 7.016, 21.838], [-0.118, 2.528, 22.994], [1.623, 0.474, 19.958], [5.92, 8.065, 23.719], [6.769, 5.905, 24.414], [3.706, 4.237, 22.391], [6.235, 4.303, 22.51], [5.045, 6.302, 20.817], [8.634, 9.438, 24.027], [1.046, 8.275, 23.264], [1.544, 4.212, 20.34], [3.648, 6.586, 16.852], [3.309, 8.577, 17.461], [5.217, 4.282, 20.156], [7.895, 7.539, 23.588], [1.809, 7.529, 18.654], [9.043, 2.587, 24.547], [10.139, 4.474, 13.769], [1.369, 2.663, 24.599], [1.471, 6.088, 24.478], [1.024, 0.671, 23.059], [1.45, 6.599, 14.928], [6.474, 7.775, 20.018], [6.62, 2.287, 16.162], [5.294, 2.395, 20.804], [10.132, 9.767, 22.466], [3.774, 7.707, 22.516], [2.583, 2.846, 16.789], [0.476, 2.689, 17.2], [6.058, 10.474, 24.805], [3.252, 4.709, 17.558], [5.609, 9.301, 21.214], [0.354, 2.592, 20.864], [2.267, 9.266, 20.765], [3.745, 1.693, 18.015], [9.097, 0.397, 18.838], [8.493, 6.308, 11.805], [7.806, 4.231, 23.912], [8.109, 0.103, 17.005], [6.337, 0.856, 22.5], [10.124, 5.117, 20.035], [4.677, 3.492, 18.352], [6.568, 2.67, 24.395], [9.199, 5.963, 23.924], [3.724, 0.858, 22.551], [3.925, 5.945, 24.436], [8.759, 3.505, 20.119], [2.6, 1.053, 24.198], [6.302, 10.31, 14.43], [6.666, 1.287, 11.559], [9.783, 6.726, 12.399], [6.436, 3.662, 14.606], [7.449, 9.586, 19.484], [5.228, 8.695, 16.593], [2.57, 8.874, 15.536], [0.072, 1.86, 12.881], [8.236, 2.73, 13.953], [0.411, 0.944, 14.065], [7.102, 4.44, 19.719], [9.983, 8.948, 18.461], [9.822, 5.894, 15.267], [5.55, 0.832, 18.509], [1.311, 4.307, 18.312], [6.241, 0.279, 16.475], [4.935, 8.148, 13.365], [5.147, 2.722, 13.804], [4.462, 8.149, 19.11], [0.597, 9.94, 14.151], [5.797, 6.644, 16.124], [1.618, 8.279, 13.891], [4.396, 0.741, 16.237], [9.808, 7.395, 13.88], [10.096, 4.372, 16.363], [9.826, 6.897, 16.934], [10.268, 7.199, 19.124], [2.644, 2.233, 19.706], [0.546, 0.894, 18.215]]}, "run_times": ["melt and quench of 2 cells with the learned potential PET-MAD, 64 runs (172 atoms): 2,895 to 4,950 s each on 4 vCPUs (AMD EPYC, Intel Xeon).", "r²SCAN relaxation, 128 runs (172 atoms): 465 to 4,455 s each on 16 vCPUs (AMD EPYC, Intel Xeon).", "HSE06 single point, 4 runs (172 atoms): 569 to 924 s each on 16 vCPUs (AMD EPYC)."]}